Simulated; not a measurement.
{"formula": "ZnO", "space_group": "P6_3mc", "property": "the electronic and static permittivities, Born charges and optical vibrations at Γ", "method": {"name": "the dielectric response, starting from the crystal as relaxed in revPBE+D3", "program": "our DFT code", "run_in": "revPBE+D3", "as_run": ["Our DFT code calculated the response to a field and the vibrations at Γ by perturbation theory in revPBE+D3, for the relaxed crystal. The k-mesh may be coarse for the vibrations. It wasn't refined further, since a small error in their forces would change the static permittivity by under 4%."], "by_quantity": ["birefringence: revPBE+D3, of the electrons alone, at long wavelengths; in size", "refractive index: revPBE+D3, of the electrons alone, at long wavelengths"], "in_general": "Perturbation theory gives the electronic permittivity and, except in most magnets, the Born charges. Where it can't take the ground state's functional, another stands in. Harmonic vibrations give the ions' part. Against measurements, r²SCAN's electronic permittivity was typically 5% off (HSE06's 2%), at worst 31% high or 66% low, and the top frequency 3%. Across 120 crystals, r²SCAN's static permittivity was typically 4% off below 20, and 21% above. Our DFT code gives the electrons' response and force constants. A repeat uses VASP. Our own scripts take slopes where runs give only forces or Berry phases, impose symmetry and sum rules, find the modes, and apply Gonze and Lee's formulas.", "caveats": ["In our tests r²SCAN's ε∞ was 7% above measurement in GaAs, but 29% in Cu₂O, whose band edge has d states."]}, "notes": ["Our DFT code calculated the response to a field and the vibrations at Γ by perturbation theory in revPBE+D3, for the relaxed crystal. The k-mesh may be coarse for the vibrations. It wasn't refined further, since a small error in their forces would change the static permittivity by under 4%."], "caution": "Some of these results are doubtful; see the notes after them.", "structure": {"cell": {"a": 3.256, "c": 5.262}, "sites": [["Zn", "2b", "1/3", "2/3", 0], ["O", "2b", "1/3", "2/3", 0.3787]], "relaxed_in": "revPBE+D3", "starting_structure": "a measured one from the Crystallography Open Database"}, "values": {"electronic_permittivity": 5.01, "static_permittivity": 10.1, "refractive_index": 2.239, "birefringence": 0.017, "lowest_optical_vibration_at_Γ_in_cm⁻¹": 84, "highest_vibration_at_Γ_without_the_longitudinal_shift_in_cm⁻¹": 527, "highest_vibration_at_Γ_with_the_longitudinal_shift_in_cm⁻¹": 538}, "notes_on_the_results": {"notes": ["Electronic permittivity ε∞, with the ions held: 4.99 in the plane of a and b and 5.06 along c, with a mean of 5.01. Well below the gap and above the vibrations, the mean gives a refractive index of 2.239, and the birefringence is 0.017, with the higher index for a field along c. In revPBE+D3, whose gaps are usually too narrow, the least direct gap is only 0.85 eV, so the index and the figures that follow from it may be too large. In our tests r²SCAN's ε∞ was 7% above measurement in GaAs, but 29% in Cu₂O, whose band edge has d states.", "Born charges in e, as means over directions: Zn +2.14, O −2.14. For a shift and a field along c they are +2.18 and −2.18.", "Static permittivity, with the ions free and the cell held: 9.83 in the plane of a and b and 10.7 along c, with a mean of 10.1. Of the 5.11 that the ions add to the mean, 3.23 comes from the vibration at 383 cm⁻¹ (kinetic energy 80% O and 20% Zn) and 1.88 from that at 365 cm⁻¹ (80% O and 20% Zn). The polar vibrations' mean frequency, weighted by what each adds and taken over inverse squares, is 376 cm⁻¹.", "Optical vibrations at Γ, without the longitudinal shift, in cm⁻¹: 84 (×2), 251, 365*, 383* (×2), 415 (×2), 527. Those marked * are infrared-active. The lowest one's kinetic energy is 85% Zn and 15% O, and the highest one's 98% O. With the field that a long polar wave brings, the highest frequency in any direction is 538 cm⁻¹, and that vibration's kinetic energy is 80% O and 20% Zn."], "on_the_method": {"caveats": ["In revPBE+D3, whose gaps are usually too narrow, the least direct gap is only 0.85 eV, so the index and the figures that follow from it may be too large."]}}, "run_times": {"this_calculation": ["Our DFT code, revPBE+D3 DFPT Γ-point phonons, permittivity and Born charges with their ground state (4 atoms, 600 k-points, 1,568-point non-uniform k-mesh for the field's response in a reduced basis): 76 s on 4 vCPUs (Intel Xeon)."]}}